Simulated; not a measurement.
{"formula": "TaWTe4", "space_group": "Cm", "property": "electric field gradients and quadrupole couplings", "method": {"name": "r²SCAN+rVV10", "program": "dft", "known_error": "In our tests on 74 crystals, 83 quadrupole couplings of various elements lay typically 10% from the measured ones, and within 25% four times in five, though small ones can be far off."}, "notes": ["The gradients are for atoms at rest. Vzz is the tensor's principal value of largest size. A coupling is the size of eQVzz/h, for the isotope's tabulated quadrupole moment Q (Stone, IAEA, INDC(NDS)-0833, 2021). A site's number counts its element's sites in the structure's order.", "Spin–orbit coupling is left out, which can move the gradients at and beside Ta, W and Te. In our tests it moved some heavy elements' by next to nothing, and Bi's in Bi₂Se₃ by over half.", "At W, Te1, Te2, Te3 and Te4, a coarser mesh of k-points may change the gradient by up to a quarter, or by 0.04 × 10²¹ V/m² where it is small.", "We haven't compared a gradient at W with measurement, so the known error doesn't cover it."], "caution": "Some of these results are doubtful; see the notes after them.", "values": {"sites": {"Ta": {"Vzz_1e21_V_per_m2": -10.3, "asymmetry": 0.41, "Vzz_axis": "at 41° to its shortest bond (to Te)", "isotope": "181Ta", "quadrupole_coupling_size_MHz": 789, "highest_NQR_line_MHz": 166}, "W": {"Vzz_1e21_V_per_m2": -16.2, "asymmetry": 0.9}, "Te1": {"Vzz_1e21_V_per_m2": 19.9, "asymmetry": 0.68}, "Te2": {"Vzz_1e21_V_per_m2": 11.5, "asymmetry": 0.64}, "Te3": {"Vzz_1e21_V_per_m2": -8.27, "asymmetry": 0.29}, "Te4": {"Vzz_1e21_V_per_m2": 14.9, "asymmetry": 0.84}}}, "structure": {"cell": {"a": 14.5, "b": 3.541, "c": 6.491, "beta": 109.9}, "sites": [["Ta", "2a", 0, 0, 0], ["W", "2a", 0.4867, 0, 0.6319], ["Te", "2a", 0.0961, 0, 0.4724], ["Te", "2a", 0.3904, 0, 0.1705], ["Te", "2a", 0.6468, 0, 1.0092], ["Te", "2a", 0.8417, 0, 0.6173]], "relaxed_in": "r²SCAN+rVV10", "starting_structure": "a calculated one from the Alexandria database"}, "ground_state": {"method": "r²SCAN+rVV10", "program": "dft", "energy_above_hull_meV_per_atom": 10, "magnetic_order": "none"}, "notes_on_the_results": {"notes": ["By Löwdin's projections, Ta's d orbitals hold 4.16 electrons, and dxy + dx²−y² − (dxz + dyz)/2 − dz² is −0.05, with z along the axis of Vzz. These counts move charge from anions to cations, so they compare only between sites with like neighbours, and to about 0.03 electron. A positive imbalance makes Vzz more positive, but uneven p orbitals, which aren't counted, often outweigh it.", "Where the asymmetry is near 1, Vzz's sign and axis say little."]}, "run_times": {"this_property": ["r²SCAN+rVV10 single point with electric field gradients, 2 runs (6 atoms): 25 s (1,280 k-points) and 45 s (3,000 k-points) on 16 vCPUs (AMD EPYC).", "r²SCAN+rVV10 single point (6 atoms, 588 k-points): 21 s on 16 vCPUs (AMD EPYC).", "Together these used 24 vCPU-minutes."]}}